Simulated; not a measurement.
{"formula": "BiVO2(SeO3)2", "space_group": "P2_1/c", "property": "relaxed structure and ground state", "method": {"name": "r²SCAN+D3", "program": "dft", "in_general": "The crystal is relaxed with density functional theory in a plane-wave PAW code, using r²SCAN+D3, with spin. That is r²SCAN, a meta-GGA functional, with the D3(BJ) correction for dispersion forces. DFT starts from a learned potential's guess (PET-MAD or PET-OMat) where that lies near the starting structure, and from the starting structure too where the guess goes far. A few collinear magnetic orders are tried wherever a moment survives, and the relaxation keeps the starting symmetry unless such an order lowers it. All this is at 0 K, for perfectly ordered crystals, without zero-point energy, spin–orbit coupling or a Hubbard U. D3 adds an attraction between pairs of atoms, whose strength goes by their elements and their numbers of neighbours. It is used with Becke–Johnson damping and without its three-body term. D4 has one, but its pair terms differ too, since they depend on charges and have other fitted numbers. In the binding between layers, chains or molecules, that difference outweighed the triples in about half of 38 crystals that we compared. For some elements the pairs' strength can change abruptly with the number of neighbours, which put steps of up to 75 meV per atom in the energies of their measured crystals as we scaled the cells. Such steps turned up with Cr, Mn, Fe, Co, Ni, Ge, Mo, Tc, Ru, Pd, In, Sn, W, Re, Tl and Pb, though seldom with some of them.", "caveats": ["Spin–orbit coupling, which is left out, may narrow this gap. In our tests on 266 insulators with bismuth, pooled over methods from PBE and r²SCAN to hybrids and G₀W₀, it took 0.45 eV off the gap in the median, and up to 1.7."]}, "values": {"volume_Å3_per_atom": 13.6, "density_g_per_cm3": 5.55, "formation_energy_eV_per_atom": -1.448, "band_gap_eV": 2.46, "least_direct_gap_eV": 2.66, "magnetic_order": "none"}, "structure": {"cell": {"a": 6.771, "b": 7.109, "c": 27.122, "beta": 90.39}, "sites": [["Bi", "4e", 0.0733, 0.2331, 0.2873], ["Bi", "4e", 0.3792, 0.7294, 0.3191], ["V", "4e", 0.3654, 0.038, 0.5553], ["V", "4e", 0.3906, 0.5204, 0.5578], ["Se", "4e", 0.0264, 0.2497, 0.425], ["Se", "4e", 0.1122, 0.233, 0.168], ["Se", "4e", 0.2066, 0.7485, 0.9568], ["Se", "4e", 0.4546, 0.7347, 0.1813], ["O", "4e", 0.0145, 0.5923, 0.8022], ["O", "4e", 0.0269, 0.5624, 0.3038], ["O", "4e", 0.0399, 0.736, 0.1347], ["O", "4e", 0.1, 0.5617, 0.051], ["O", "4e", 0.106, 0.558, 0.5553], ["O", "4e", 0.1989, 0.7466, 0.3958], ["O", "4e", 0.3022, 0.2467, 0.0362], ["O", "4e", 0.3083, 0.2232, 0.2082], ["O", "4e", 0.3026, 0.7313, 0.2312], ["O", "4e", 0.3606, 0.5604, 0.4711], ["O", "4e", 0.3635, 0.5577, 0.9686], ["O", "4e", 0.3753, 0.0619, 0.306], ["O", "4e", 0.3756, 0.0946, 0.8032], ["O", "4e", 0.4029, 0.0685, 0.6138], ["O", "4e", 0.4276, 0.0453, 0.1148], ["O", "4e", 0.4347, 0.751, 0.5585]], "relaxed_in": "r²SCAN+D3", "starting_structure": "a measured one from the Crystallography Open Database", "before_relaxation": {"space_group": "P2_1/c", "cell": {"a": 6.782, "b": 7.176, "c": 27.047, "beta": 90.3}, "sites": [["Bi", "4e", 0.0743, 0.2338, 0.289], ["Bi", "4e", 0.3823, 0.7316, 0.3182], ["V", "4e", 0.3599, 0.0396, 0.5529], ["V", "4e", 0.387, 0.5223, 0.5569], ["Se", "4e", 0.0298, 0.249, 0.4252], ["Se", "4e", 0.1079, 0.2353, 0.1683], ["Se", "4e", 0.2087, 0.7496, 0.9566], ["Se", "4e", 0.4562, 0.7366, 0.1801], ["O", "4e", 0.0179, 0.5936, 0.8022], ["O", "4e", 0.0274, 0.5639, 0.3044], ["O", "4e", 0.0385, 0.7354, 0.1347], ["O", "4e", 0.0947, 0.5642, 0.0505], ["O", "4e", 0.1004, 0.5615, 0.5552], ["O", "4e", 0.209, 0.747, 0.3954], ["O", "4e", 0.2946, 0.2479, 0.0342], ["O", "4e", 0.3042, 0.2288, 0.2076], ["O", "4e", 0.3075, 0.7336, 0.2304], ["O", "4e", 0.3613, 0.5626, 0.4719], ["O", "4e", 0.3646, 0.5622, 0.9705], ["O", "4e", 0.3732, 0.0655, 0.3074], ["O", "4e", 0.3741, 0.0946, 0.8054], ["O", "4e", 0.3984, 0.0696, 0.612], ["O", "4e", 0.4186, 0.0487, 0.114], ["O", "4e", 0.4385, 0.7485, 0.5601]]}}, "measured": ["The calculation began from the structure of COD 4315916 (Li et al., Inorganic Chemistry, 2010, doi:10.1021/ic100462r)."], "notes_on_the_results": {"notes": ["Relaxed BiVO₂(SeO₃)₂: space group P2_1/c, 96 atoms in the primitive cell, 13.60 Å³ per atom, 5.55 g/cm³", "Neighbours: Bi1 and Bi2 have 9 O at 2.25 to 2.83 Å. V1 and V2 have 6 O (2 at 1.62 to 1.67, 3 at 1.93 to 2.10 and 1 at 2.38 to 2.45 Å, the nearest two 103 to 104° apart) [VO₆ octahedron, uneven bonds, angles 73 to 104°]. Se1, Se2, Se3 and Se4 have 3 O at 1.65 to 1.75 Å [SeO₃ trigonal pyramid]. O1 and O2 have 1 Se at 1.72 Å and 3 Bi (1 at 2.38 to 2.40 and 2 at 2.69 to 2.83 Å). O3 and O6 have 1 Se at 1.65 to 1.68 Å and 1 Bi at 2.25 to 2.42 Å (Se–O–Bi 144 to 148°). O4 and O5 have 1 Se at 1.72 Å and 1 V at 1.93 to 1.95 Å (Se–O–V 128 to 137°). O7 and O16 have 2 V (1 at 1.67 and 1 at 2.07 to 2.10 Å) (133 to 157° apart). O8 has 1 Se at 1.71 Å and 2 Bi at 2.25 and 2.68 Å. O9, O12 and O13 have 1 Se at 1.71 to 1.72 Å and 2 Bi at 2.34 to 2.59 Å. O10 and O11 have 1 Se at 1.75 Å and 2 V (1 at 1.95 to 1.96 and 1 at 2.38 to 2.45 Å). O14 and O15 have 1 V at 1.62 to 1.63 Å and 1 Bi at 2.57 to 2.74 Å (V–O–Bi 143 to 152°). The shortest V–V distance is 3.43 Å.", "The strongest bonds, judged by their lengths, form a three-dimensional network, which would be layers without the V–O bonds of 2.38 Å or more.", "DFT ends in this structure both from the starting structure and from a learned potential's guess.", "Formation energy: −1.448 eV per atom, from rhombohedral Bi (space group R-3m), bcc V (space group Im-3m), trigonal Se (space group P3_121) and O₂ molecules.", "Magnetism: no moments survive from a start with parallel spins.", "Band gap (r²SCAN+D3): 2.46 eV, indirect, from the zone-boundary point k = (0.5, 0.5, 0) to Γ. The least direct gap is 2.66 eV, at the zone-boundary point k = (0.5, 0, 0). Spin–orbit coupling, which is left out, may narrow this gap. In our tests on 266 insulators with bismuth, pooled over methods from PBE and r²SCAN to hybrids and G₀W₀, it took 0.45 eV off the gap in the median, and up to 1.7. Here k is in the reciprocal axes of the conventional cell."]}, "run_times": {"this_calculation": ["The learned potential PET-OMat, first guess at the structure, which DFT may not use (96 atoms): 28 s on 4 vCPUs (Intel Xeon).", "r²SCAN+D3 single point, 3 runs (96 atoms): from 55 s (32 k-points) to 60 s (12 k-points, spin-polarised) on 16 vCPUs, summing to 2.9 min.", "r²SCAN+D3 relaxation, 2 runs (96 atoms): 34 s (9 k-points, 8 steps) and 2.3 min (12 k-points, 10 steps) on 16 vCPUs.", "r²SCAN+D3 single point with band energies, 2 runs (96 atoms, 12 k-points): 70 s (bands at 35 k-points) and 74 s (bands at 42 k-points) on 16 vCPUs (AMD EPYC).", "s-dftd3, D3 dispersion energies at several volumes (96 atoms): 1 s on 4 vCPUs (AMD EPYC).", "Together these used 2.2 vCPU-hours."]}}